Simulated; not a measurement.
{"formula": "Li3CaReN3", "space_group": "R-3", "property": "refractive index and optical absorption", "method": {"name": "r²SCAN by independent particles, moved to HSE06's gap, without excitons, local fields, phonons or spin–orbit coupling", "program": "dft", "known_error": "In our tests on 54 crystals with direct gaps over 1.2 eV, it missed the refractive index measured below the gap by 3% on average, while Abbe numbers were about a quarter too high, and absorption near the edge was often only half the measured."}, "notes": ["If p, d or f levels of Re form a band edge, spin–orbit coupling mixes them, which can brighten a weak or forbidden transition, though not one that parity forbids.", "The onsets share the error of HSE06's gap. In our tests on 150 semiconductors to which it gave 1 to 4 eV, HSE06 missed the measured gap by 0.3 eV on average, and was up to about 1 eV too narrow in ionic ones.", "Coordinates of k are in the reciprocal axes of the conventional cell.", "The remaining notes are on the crystal's structure and ground state.", "The gap in r²SCAN is typically 20 to 30% too narrow, by our tests."], "caution": "Some of these results are doubtful; see the notes after them.", "structure": {"cell": {"a": 5.79, "c": 19.13}, "sites": [["Li", "18f", 0.025, 0.3961, 0.3692], ["Ca", "6c", 0, 0, 0.1611], ["Re", "6c", 0, 0, 0.4395], ["N", "18f", 0.005, 0.3132, 0.5904]], "relaxed_in": "r²SCAN", "starting_structure": "a calculated one from the Open Quantum Materials Database"}, "values": {"refractive_index_at_long_wavelengths": 2.68, "electronic_permittivity": 7.16, "refractive_index_at_589_nm": 3.24, "refractive_index_at_589_nm_by_polarisation": {"across c": 3.07, "along c": 3.57}, "birefringence_at_long_wavelengths": 0.131, "birefringence_at_589_nm": 0.507, "abbe_number": null, "onset_of_direct_absorption_at_1_per_μm_eV": 1.95, "onset_above_band_gap_eV": 0.12, "onset_of_direct_absorption_at_10_per_μm_eV": 2.06, "direct_absorption_at_589_nm_per_μm": 11, "efficiency_of_an_ideal_solar_cell_0.5_μm_thick_by_direct_absorption_percent": 22.0}, "ground_state": {"method": "r²SCAN", "program": "dft", "energy_above_hull_meV_per_atom": 0, "magnetic_order": "none"}, "notes_on_the_results": {"notes": ["Every transition is moved up by 0.55 eV, which makes the least direct gap 1.95 eV, as in HSE06. The band gap in HSE06 is 1.83 eV, and without phonons nothing is absorbed between the two.", "The transition across r²SCAN's least direct gap, at a point near k = (0.36, 0.31, 0.27), is weak: its Kane energy 2|p|²/m is 0.24 eV, as a mean over polarisations (0.13 across c and 0.47 along c). The first transition at that point whose mean Kane energy is 1 eV or more lies 2.06 eV higher.", "The polarisations' onsets lie close together: their spread, from where one reaches 1 per μm to where all do, is 0.01 eV.", "Up to 9 eV, the mean ε₂, smoothed by 0.1 eV, has peaks of 6.6 at 3.1 eV, 7.6 at 5.2 eV, 6.3 at 7.5 eV and 6.5 at 8.5 eV.", "Light of 589 nm lies above the direct gap, so the index there is the real part of a complex one, which we haven't tested and which can change fast with the wavelength. The mean index doesn't rise from 656 nm to 486, where it is 3.18 and 3.06, so it has no Abbe number.", "Sunlight (AM1.5G) offers 18.8 mA/cm² above the band gap of 1.83 eV, of which a film 500 nm thick on a mirror, with no reflection at its front, absorbs 15.7 by direct transitions. With only the radiative loss of a perfect absorber with that gap, a film's efficiency would be 22.0%.", "Spin–orbit coupling, which is left out, narrows the least direct gap by 0.06 eV, and may move the onsets by as much."]}, "run_times": {"this_property": ["HSE06 single point with band energies (16 atoms, 98 k-points, bands at 4 k-points): 42 s on 16 vCPUs (Intel Xeon).", "r²SCAN single point with independent-particle optics (16 atoms, 100 k-points, 112 bands, k·p interpolation between the k-points): 46 s on 4 vCPUs (Intel Xeon).", "r²SCAN single point with independent-particle optics (16 atoms, 100 k-points, 1 k-point for the optics, 41 empty bands): 15 s on 4 vCPUs (Intel Xeon).", "Together these used 15 vCPU-minutes."]}}